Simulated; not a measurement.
{"property": "formation energy and charge levels of a defect in a 2D semiconductor or insulator", "host": "monolayer WSe₂ (2H)", "formula": "WSe2", "defect": "vanadium (V) on a site of W beside an adatom of H", "symbol": "V_W–H_ad", "series": ["Atoms on a site of W, beside an adatom of H, in monolayer WSe₂, with what is put in changing", "Monolayers with V on the site of a cation beside H as an adatom, with the host changing"], "method": "Plane-wave PAW DFT in our DFT code, on a free-standing monolayer that repeats only in its plane, with no symmetry and no vibrations. r²SCAN+rVV10 made 128 rough relaxations in a cell of 48 sites at one k-point, from different sites, remade bonds, random moves and net spins, and from the lowest neutral shapes among 120 relaxations in the learned potential PET-MAD and in another. r²SCAN+rVV10 relaxed the lowest few at each charge in the main cell of 108 sites at Γ, and HSE06, which has no dispersion here, relaxed the lowest few of those, and each charge's shape at the next. r²SCAN+rVV10 also tried HSE06's lowest. rev-vdW-DF2 relaxed only r²SCAN+rVV10's lowest, or failing that HSE06's. Each of these three functionals has its own lattice, which is held. Forces were brought under 0.025 eV/Å. The charges from −2 to +2 were tried. The screened hybrid is a single point on HSE06's structure. It is r²SCAN with a share of exact exchange that follows the sheet's calculated screening, from 6% at short range to 100% at long range. Spin–orbit coupling is only in the values that name it, which are single points with any moment along the normal. Each listed charge's lowest state in the main cell was tested by our DFT code's search for lower electronic states. A charged cell is corrected to a lone defect by our own form of the dielectric-slab correction (after Komsa and others, Phys. Rev. X 4, 031044), with r²SCAN+rVV10's static polarisabilities and the far atoms' potentials.", "lab_check_and_known_error": "This kind missed its lab check for levels, sites and ionisation energies, and passed it for the type of doping. The levels were measured by tunnelling in Mo and W dichalcogenides on substrates, while these sheets are free, and are themselves uncertain by 0.1 to 0.35 eV. With spin–orbit shifts added, HSE06's one-electron levels missed 21 measured depths by 0.30 eV on average (14% of the gap, against a mark of 10%), mostly by being shallower, and ordered 87% of clearly different pairs rightly. Its charge transition levels missed 12 by 0.29 eV (15%), the screened hybrid's by 0.27 (14%), and both ordered only 55% rightly. HSE06 had the measured type of doping in 24 of 26 cases, and the site, shape or spin in 10 of 14, some of them measured on thicker crystals, and two hosts' ionisation energies missed by 3% on average. Before doubtful measurements were set aside those were 25 of 29, 10 of 15 and, for three hosts, 6%. No formation energy was checked against a measurement. In r²SCAN+rVV10, and mostly in Mo and W dichalcogenides, a cell about twice as large moved formation energies and levels by 0.02 eV on average (under 1% of the mean energy or gap), though a shallow carrier's can move by 0.2. In that functional VASP repeated 49 formation energies to 0.02 eV on average (0.7% of their mean size), and 99 levels to under 0.01 eV (0.3% of the gap). In 59 cases from across this kind, a search with three times the starts found an HSE06 state that was over 0.1 eV lower (4% of a typical gap) at 10 of 195 charges, by up to 0.85 eV, though at none in a Mo or W dichalcogenide.", "definitions": "A defect counts as named while its guests stay near their sites and no other atom leaves its own by most of a bond. Other defects of the same atoms, such as swaps, weren't searched in full. Charge transition levels are thermodynamic, between the lowest shapes and spins found at each charge, and include the weakly screened energy of charging a sheet in vacuum. Of the band gaps, only the screened hybrid's and G₀W₀'s have that energy too, so a level just beyond another method's edge (a negative depth) can be inside a free sheet's gap. The screened hybrid's depths can be a few tenths of an eV too large, as its gap is mostly wider than G₀W₀'s and lacks spin–orbit coupling. A substrate or a dielectric would narrow the gap, and make donors and acceptors shallower. A carrier spreads over the cell if its mean weight on the outer half of the atoms is over 60% of that on all. A charge that is only such a carrier isn't counted, and a method that doesn't hold a charge has no value for its levels. A defect that is positive at mid-gap acts as a donor, and one that is negative as an acceptor, while a neutral one may still be a deep trap. There two charges are given where a level lies within 0.1 eV, and a neutral defect's spread carrier counts as given up. The screening length is 2π times the in-plane polarisability. One-electron levels are Kohn–Sham eigenvalues above that method's valence band, aligned by the far atoms with no charge correction. They're among the ten bands on either side of the last filled one, less those that spread over the cell. Without spin or spin–orbit coupling each holds two electrons. HSE06's solid reservoirs have r²SCAN+rVV10's cells, which are scaled to its own minimum unless they hold layers, chains or molecules. In a limit that is rich in one of the host's elements, the monolayer sets the other's, and no further compound is considered. A method in which the monolayer is unstable against its elements has no such limits. Heights count from the bent sheet, and nearest atoms are in Å from the defect's middle, with z along the normal. Moments are Hirshfeld's. A small v is a vacancy.", "notes": ["HSE06 suits metals poorly, so its formation energies that rest on metallic vanadium are less sure, though the levels don't rest on that. In HSE06, r²SCAN+rVV10 and rev-vdW-DF2 that metal has a cohesion of about 3.5, 4.9 and 5.6 eV an atom.", "In HSE06 and r²SCAN+rVV10 neutral V_W–H_ad is metastable, since the same atoms are lower as another defect, which is described at the end. No barrier between them was calculated, and no other neutral value is of that form.", "At the charge +2, HSE06 didn't hold a further hole at the defect.", "In HSE06 the level to the charge -2 lies well inside the conduction band, and isn't listed."], "host_values": {"lattice_constants_Å": {"HSE06": [3.287], "r²SCAN+rVV10": [3.299], "rev-vdW-DF2": [3.304]}, "bonds_in_HSE06_Å": {"W–Se": [2.52]}, "band_gap_eV": {"HSE06": 2.08, "screened hybrid": 2.58, "r²SCAN+rVV10": 1.7, "rev-vdW-DF2": 1.6, "r²SCAN+rVV10 with spin–orbit coupling": 1.41, "G₀W₀ from r²SCAN, on HSE06's structure": 2.35}, "valence_band_from_the_vacuum_eV": {"HSE06": -5.47, "screened hybrid": -5.77, "r²SCAN+rVV10": -5.34, "rev-vdW-DF2": -5.31, "r²SCAN+rVV10 with spin–orbit coupling": -5.09}, "static_screening_length_in_r²SCAN+rVV10_Å": 44.1, "formation_energy_eV_per_formula_unit": {"HSE06": -1.94, "r²SCAN+rVV10": -1.62, "rev-vdW-DF2": -1.48}}, "formation_energy_when_neutral_eV": {"caution": "Some of these results are doubtful; see the notes after them.", "from non-magnetic bcc V, H₂ gas and bcc W": {"HSE06": 0.36, "r²SCAN+rVV10": 0.29, "rev-vdW-DF2": 0.39}, "on the two limits": "They are lower bounds, since a guest's own compounds with the host's elements may form first, which can raise them by several eV.", "W-rich, with V from non-magnetic bcc V and H from H₂ gas": {"HSE06": 0.36, "r²SCAN+rVV10": 0.29, "rev-vdW-DF2": 0.39}, "Se-rich, with V from non-magnetic bcc V and H from H₂ gas": {"HSE06": -1.58, "r²SCAN+rVV10": -1.33, "rev-vdW-DF2": -1.09}, "notes_on_the_results": {"caution": ["At the charge 0 the same atoms were 0.8 eV lower as another defect, in HSE06, which isn't counted."]}}, "energy_to_part_it_into_its_two_neutral_defects_eV": {"HSE06": 1.46, "r²SCAN+rVV10": 1.38, "rev-vdW-DF2": 1.35}, "charge_with_the_Fermi_level_at_mid_gap": {"HSE06": "0", "screened hybrid": "0", "r²SCAN+rVV10": "0", "rev-vdW-DF2": "0"}, "charges_stable_within_the_gap": {"HSE06": [0, -1], "screened hybrid": [0, -1]}, "charge_transition_levels": [{"transition": "(+1/0)", "caution": "Some of these results are doubtful; see the notes after them.", "from_the_vacuum_eV": {"HSE06": -5.74, "screened hybrid": -5.78}, "above_the_valence_band_eV": {"HSE06": -0.26, "screened hybrid": -0.01}, "below_the_conduction_band_eV": {"HSE06": 2.34, "screened hybrid": 2.59}, "notes_on_the_results": {"caution": ["At the charge +1 the carrier is lower when spread over the cell in HSE06, where a higher state that holds it is counted. At the charge +1 the same atoms were 0.9 eV lower as another defect, in r²SCAN+rVV10's rough search, which isn't counted. At the charge 0 the same atoms were 0.8 eV lower as another defect, in HSE06, which isn't counted."]}}, {"transition": "(0/-1)", "caution": "Some of these results are doubtful; see the notes after them.", "from_the_vacuum_eV": {"HSE06": -4.1, "screened hybrid": -3.99, "r²SCAN+rVV10": -3.92, "rev-vdW-DF2": -3.81, "r²SCAN+rVV10 with spin–orbit coupling": -3.91}, "above_the_valence_band_eV": {"HSE06": 1.37, "screened hybrid": 1.78, "r²SCAN+rVV10": 1.43, "rev-vdW-DF2": 1.5, "r²SCAN+rVV10 with spin–orbit coupling": 1.18}, "below_the_conduction_band_eV": {"HSE06": 0.7, "screened hybrid": 0.8, "r²SCAN+rVV10": 0.28, "rev-vdW-DF2": 0.1, "r²SCAN+rVV10 with spin–orbit coupling": 0.23}, "notes_on_the_results": {"caution": ["At the charge 0 the same atoms were 0.8 eV lower as another defect, in HSE06, which isn't counted. At the charge -1 the same atoms were 0.6 eV lower as another defect, in r²SCAN+rVV10's rough search, which isn't counted."]}}], "agreement_of_the_methods": "HSE06, r²SCAN+rVV10 and rev-vdW-DF2 agree on the sign of the formation energy from the elements, and span 0.10 eV, or 26% of the largest. HSE06, screened hybrid, r²SCAN+rVV10 and rev-vdW-DF2 agree on its charge at mid-gap. From the vacuum, the 2 functionals' (+1/0) levels span 0.04 eV, or 2% of HSE06's gap. From the vacuum, the 4 functionals' (0/-1) levels span 0.29 eV, or 14% of HSE06's gap.", "states": [{"charge": 1, "method": "HSE06", "net_spin_μB": 1, "structure": "One V lies 0.13 Å sideways from a site of W, with 6 Se at 2.45 (×2), 2.46, 2.48 (×2) and 2.52 Å and 6 W at 3.17, 3.23, 3.25, 3.35, 3.47 and 3.52 Å. One H lies 1.28 Å beyond the sheet's outer plane of atoms, in line with a site of Se along the normal, with 1 Se at 1.48 Å. The V and the H are 3.63 Å apart.", "largest_moments_μB": ["V 0.91", "W 0.11", "W -0.10", "W 0.10", "W -0.07", "W -0.06", "W -0.06"], "Bader_charges_e": ["V +1.28", "H -0.01"], "one_electron_levels_in_the_gap_eV": {"HSE06": ["1.50: up, empty, 43% on W, 33% on V, 24% on Se", "1.74: up, empty, 41% on W, 30% on V, 28% on Se", "1.99: up, empty, 58% on W, 26% on Se, 14% on V", "2.04: up, empty, 52% on W, 31% on Se, 14% on V", "0.32: down, empty, 60% on W, 31% on Se, 8% on V"]}, "charge_correction_eV": 0.75, "nearest_atoms": ["V 0.94 0.52 0.03", "H -0.94 -0.52 2.95", "Se -0.79 -0.45 1.48", "Se -0.79 -0.44 -1.52", "Se 2.45 -0.44 -1.63", "Se 2.48 -0.45 1.67", "Se 0.83 2.37 -1.61", "Se 0.83 2.40 1.65", "W 4.11 0.50 0.01", "W 2.49 3.35 0.01", "W 2.45 -2.36 0.01", "W -0.82 3.37 0.01", "W -0.83 -2.47 0.02", "W -2.58 0.51 0.01", "Se -4.15 -0.48 1.70", "Se -2.49 -3.34 1.69", "Se -2.47 2.41 1.67", "Se 0.84 -3.34 1.69"], "next_states_found": [{"higher_by_eV": {"HSE06": 0.1}, "net_spin_μB": 1, "structure": "One V lies on a site of W, with 6 Se at 2.45 (×2), 2.50 (×3) and 2.51 Å and 6 W at 3.25, 3.28, 3.31 (×2) and 3.37 (×2) Å. One H lies 0.14 Å beyond the sheet's outer plane of atoms, bridging two atoms, with 1 Se at 1.71 Å and 1 W at 1.80 Å. The V and the H are 3.47 Å apart."}]}, {"charge": 0, "method": "HSE06", "net_spin_μB": 0, "structure": "One V lies on a site of W, with 1 H at 1.72 Å, 6 Se at 2.48 (×3), 2.52 (×2) and 2.60 Å and 6 W at 3.30 Å. One H lies 1.73 Å along the normal and 0.28 Å sideways from a site of W, with 1 V at 1.72 Å and 1 Se at 1.73 Å. The V and the H are 1.72 Å apart.", "Bader_charges_e": ["V +1.26", "H -0.07"], "one_electron_levels_in_the_gap_eV": {"HSE06": ["1.96: empty, 61% on W, 19% on Se, 18% on V"], "r²SCAN+rVV10 with spin–orbit coupling": ["1.31 (×2): empty"]}, "nearest_atoms": ["V 0.00 -0.14 0.07", "H 0.00 0.14 1.77", "Se 0.00 1.87 1.72", "Se 1.68 -1.12 1.67", "Se -1.68 -1.12 1.67", "Se 0.00 1.71 -1.56", "Se 1.60 -1.06 -1.57", "Se -1.60 -1.06 -1.57", "W -1.66 2.72 0.04", "W 1.66 2.72 0.04", "W 1.65 -3.01 0.03", "W -1.65 -3.01 0.03", "W 3.30 -0.14 0.03", "W -3.30 -0.14 0.03", "Se 3.31 1.76 1.70", "Se -3.31 1.76 1.70"], "next_states_found": [{"higher_by_eV": {"HSE06": 0.09}, "net_spin_μB": 0, "structure": "One V lies 0.11 Å sideways from a site of W, with 6 Se at 2.43, 2.46 (×4) and 2.50 Å and 6 W at 3.21 (×2), 3.29 (×2) and 3.45 (×2) Å. One H lies 1.28 Å beyond the sheet's outer plane of atoms, in line with a site of Se along the normal, with 1 Se at 1.48 Å. The V and the H are 3.60 Å apart."}, {"higher_by_eV": {"HSE06": 0.63}, "net_spin_μB": 2, "structure": "One V lies 0.15 Å along the normal and 0.18 Å sideways from a site of W, with 6 Se at 2.41, 2.46 (×2), 2.47, 2.51 and 2.94 Å and 6 W at 3.13, 3.19, 3.25, 3.40, 3.46 and 3.54 Å. One H lies 1.13 Å beyond the sheet's outer plane of atoms, leaning from its nearest atom, with 1 Se at 1.50 Å. The V and the H are 4.42 Å apart."}]}, {"charge": -1, "method": "HSE06", "net_spin_μB": 1, "structure": "One V lies 0.13 Å along the normal and 0.13 Å sideways from a site of W, with 6 Se at 2.45 (×3), 2.48 (×2) and 2.87 Å and 6 W at 3.20 (×2), 3.31 (×2) and 3.43 (×2) Å. One H lies 1.10 Å beyond the sheet's outer plane of atoms, leaning from its nearest atom, with 1 Se at 1.50 Å. The V and the H are 4.38 Å apart.", "largest_moments_μB": ["V 1.32", "W -0.06", "W -0.06"], "Bader_charges_e": ["V +1.29", "H -0.09"], "one_electron_levels_in_the_gap_eV": {"HSE06": ["0.02: up, filled, 34% on W, 32% on Se, 27% on V, 6% on H", "0.17: up, filled, 62% on W, 28% on Se, 10% on V", "0.14: down, filled, 55% on W, 33% on Se, 12% on V", "0.24: down, filled, 62% on W, 31% on Se, 7% on V"], "r²SCAN+rVV10 with spin–orbit coupling": ["0.29: filled"]}, "charge_correction_eV": 0.75, "nearest_atoms": ["V 1.41 0.81 -0.12", "H -1.41 -0.81 2.81", "Se -0.41 -0.24 1.83", "Se -0.31 -0.18 -1.54", "Se 1.28 2.68 -1.70", "Se 2.96 -0.23 -1.70", "Se 1.31 2.61 1.60", "Se 2.91 -0.17 1.60", "Se -2.02 -3.08 1.70", "Se -3.68 -0.20 1.70", "W 4.60 0.73 -0.04", "W 2.94 3.62 -0.04", "W -0.36 -2.12 0.07", "W -2.02 0.75 0.07", "W -0.37 3.60 0.01", "W 2.93 -2.12 0.01", "Se 1.32 -3.06 1.70", "Se -1.99 2.67 1.70", "W -3.64 -2.10 0.03"], "next_states_found": [{"higher_by_eV": {"HSE06": 0.19}, "net_spin_μB": 1, "structure": "One V lies 0.11 Å along the normal and 0.12 Å sideways from a site of W, with 1 H at 2.15 Å, 6 Se at 2.45 (×3), 2.51 (×2) and 3.06 Å and 6 W at 3.21 (×2), 3.32 (×2) and 3.43 (×2) Å. One H lies 1.87 Å along the normal and 0.68 Å sideways from a site of W, with 1 Se at 1.50 Å and 1 V at 2.15 Å. The V and the H are 2.14 Å apart."}]}], "lowest_neutral_shapes_of_the_search": [{"method": "r²SCAN+rVV10, roughly, in the small cell", "above_the_lowest_eV": 0.0, "net_spin_μB": 0, "structure": "One V lies on a site of W, with 1 H at 1.72 Å, 6 Se at 2.49 (×3), 2.53 (×2) and 2.61 Å and 6 W at 3.32 Å. One H lies 1.73 Å along the normal and 0.27 Å sideways from a site of W, with 1 V at 1.72 Å and 1 Se at 1.74 Å. The V and the H are 1.73 Å apart."}, {"method": "r²SCAN+rVV10, roughly, in the small cell", "above_the_lowest_eV": 0.01, "net_spin_μB": 0, "structure": "One V lies on a site of W, with 1 H at 1.69 Å, 6 Se at 2.49 (×3) and 2.55 (×3) Å and 6 W at 3.32 Å. One H lies 1.72 Å along the normal from a site of W, with 1 V at 1.69 Å. The V and the H are 1.70 Å apart."}, {"method": "r²SCAN+rVV10, roughly, in the small cell", "above_the_lowest_eV": 0.11, "net_spin_μB": 0, "structure": "One V lies 0.10 Å sideways from a site of W, with 6 Se at 2.44, 2.47 (×3), 2.48 and 2.51 Å and 6 W at 3.23 (×2), 3.30 (×2) and 3.46 (×2) Å. One H lies 1.29 Å beyond the sheet's outer plane of atoms, in line with a site of Se along the normal, with 1 Se at 1.48 Å. The V and the H are 3.62 Å apart."}, {"method": "r²SCAN+rVV10, roughly, in the small cell", "above_the_lowest_eV": 0.22, "net_spin_μB": 0, "structure": "One V lies on a site of W, with 6 Se at 2.46 and 2.48 (×5) Å and 6 W at 3.29 (×2), 3.31 (×3) and 3.34 Å. One H lies 0.13 Å beyond the sheet's outer plane of atoms, bridging two atoms, with 1 Se at 1.72 Å and 1 W at 1.79 Å. The V and the H are 3.52 Å apart."}], "the_same_neutral_atoms_as_another_defect": {"lower_by_eV": {"HSE06": 0.83, "r²SCAN+rVV10": 0.84}, "method": "HSE06", "net_spin_μB": 0, "structure": "One V lies on a site of W, with 1 H at 1.93 Å, 6 Se at 2.46 (×2) and 2.50 (×4) Å and 6 W at 3.27 (×2) and 3.30 (×4) Å. One H lies in the sheet's middle plane, in a hollow, with 2 W at 1.89 Å and 1 V at 1.93 Å. The V and the H are 1.93 Å apart."}, "run_times": ["r²SCAN+rVV10 single point in our DFT code (48 atoms): 18 s on 4 vCPUs (AMD EPYC).", "r²SCAN+rVV10 rough relaxations of the search, up to eight in turn, in our DFT code, 22 runs (49 atoms): 162 to 1,938 s each on 4 vCPUs (AMD EPYC, Intel Xeon).", "relaxations with a learned potential, and not DFT (49 atoms): 15 s on one shared H100.", "relaxations with the learned potential PET-MAD, and not DFT (49 atoms): 149 s on 16 vCPUs (AMD EPYC).", "r²SCAN+rVV10 single point in our DFT code, 5 runs (108 to 109 atoms): 47 to 246 s each on 16 vCPUs (AMD EPYC, Intel Xeon).", "r²SCAN+rVV10 relaxation in our DFT code, 21 runs (109 atoms): 63 to 971 s each on 16 vCPUs (AMD EPYC, Intel Xeon).", "HSE06 single point in our DFT code (108 atoms): 17 s on one H200.", "HSE06 relaxation in our DFT code, 13 runs (109 atoms): 14 to 46 s each on one H200.", "HSE06 relaxation in our DFT code (109 atoms): 20 s on one H100.", "r²SCAN+rVV10 search for a lower electronic state in our DFT code, 4 runs (109 atoms): 346 to 1,174 s each on 16 vCPUs (AMD EPYC, Intel Xeon).", "HSE06 search for a lower electronic state in our DFT code, 5 runs (109 atoms): 59 to 96 s each on one H200.", "HSE06 search for a lower electronic state in our DFT code, 2 runs (109 atoms): 3,525 to 5,630 s each on 32 vCPUs (Intel Xeon).", "screened hybrid single point in our DFT code (108 atoms): 36 s on one H200.", "screened hybrid single point with a search for a lower electronic state in our DFT code, 4 runs (109 atoms): 51 to 158 s each on one H200.", "rev-vdW-DF2 single point in our DFT code (108 atoms): 42 s on 16 vCPUs (AMD EPYC).", "rev-vdW-DF2 relaxation with a search for a lower electronic state in our DFT code, 4 runs (109 atoms): 96 to 333 s each on 16 vCPUs (AMD EPYC, Intel Xeon).", "r²SCAN+rVV10 spin–orbit single point in our DFT code (108 atoms): 15 s on one H200.", "r²SCAN+rVV10 spin–orbit single point with a search for a lower electronic state in our DFT code, 3 runs (109 atoms): 22 to 37 s each on one H200."]}